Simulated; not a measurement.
{"formula": "ZnTe6O13", "space_group": "R-3", "property": "orbital make-up of the electronic states", "method": {"name": "r²SCAN, with Löwdin's projections of the states", "program": "our DFT code", "known_error": "In our tests on 61 crystals, our DFT code and VASP agreed within 0.05 eV on a centre and 1 point on a share nine times in ten, but another choice of orbitals often changes a share by 10 to 60% of itself, and typically moves a centre by 0.1 eV, or by 0.3 for an early metal's d and 0.7 for a metal's p."}, "notes": ["Our DFT code projects the states on free atoms' orbitals, made orthogonal by Löwdin's method, and our own script averages over energy, so counts and shares are approximate.", "A shell's centre is the mean energy of the middle 80% of its filled states, over all its element's atoms, and its marks are the means around their 10% and 90% points. Its count includes its share of the bonds, so a formally empty shell has one too.", "What a shell has below the lowest energy that is counted, as in the 2s bands of N, O and F, is left out, so its count can be short.", "In our tests against measurement (in arXiv:1505.05245 and arXiv:2007.11150), r²SCAN put the d states of Zn and Cd 1.6 to 3.2 eV too high.", "Energies are from the valence-band top, and states are counted down to −12 eV, or −17 for Zn 3d and Te 5s. A shell may have gaps between its marks, so its centre is a mean and needn't be a level. Weight in a distant band can pull a mark far out, and the centre too.", "The shares of the highest filled and the lowest empty state are means over any states that are degenerate with them. Those within 0.3 eV can differ, since a flatter band nearby can outweigh that state.", "The rest of the states lies in shells that aren't named, such as most elements' outer s, or in no orbital, as between the atoms. Most metals' empty p shells aren't projected on, so their neighbours' counts and shares take in part of that weight.", "These states are calculated without spin–orbit coupling, which would split Te 5p.", "The remaining notes are on the crystal's structure and ground state.", "The gap in r²SCAN is typically 20 to 30% too narrow, by our tests."], "values": {"filled_shells": {"Zn 3d": {"electrons_per_atom": 9.9, "centre_eV": -4.29, "lower_mark_eV": -5.4, "upper_mark_eV": -2.5}, "Te 5s": {"electrons_per_atom": 1.4, "centre_eV": -8.21, "lower_mark_eV": -11.3, "upper_mark_eV": -0.8}, "Te 5p": {"electrons_per_atom": 1.9, "centre_eV": -4.42, "lower_mark_eV": -6.8, "upper_mark_eV": -1.0}, "O 2p": {"electrons_per_atom": 5.0, "centre_eV": -2.91, "lower_mark_eV": -6.8, "upper_mark_eV": -0.8}}, "shares_within_0.3_eV_of_the_valence_band_top_percent": {"O 2p": 65, "Te 5p": 16, "Te 5s": 15, "Zn 3d": 1, "the rest": 4}, "shares_within_0.3_eV_of_the_conduction_band_bottom_percent": {"Te 5p": 66, "O 2p": 15, "Te 5s": 1, "the rest": 18}, "shares_of_the_highest_filled_state_percent": {"O 2p": 65, "Te 5s": 16, "Te 5p": 15, "Zn 3d": 1, "the rest": 3}, "shares_of_the_lowest_empty_state_percent": {"Te 5p": 67, "O 2p": 16, "the rest": 17}}, "structure": {"cell": {"a": 10.197, "c": 19.157}, "sites": [["Zn", "6c", 0, 0, 0.2419], ["Te", "18f", 0.0624, 0.2329, 0.9088], ["Te", "18f", 0.0826, 0.2377, 0.4041], ["O", "6c", 0, 0, 0.4124], ["O", "18f", -0.0009, 0.7478, 0.4476], ["O", "18f", 0.0521, 0.1946, 0.813], ["O", "18f", 0.0548, 0.183, 0.0704], ["O", "18f", 0.0894, 0.8854, 0.3072]], "relaxed_in": "r²SCAN", "starting_structure": "a measured one from the Crystallography Open Database"}, "ground_state": {"method": "r²SCAN", "program": "our DFT code", "energy_above_hull_meV_per_atom": 8, "magnetic_order": "none"}, "run_times": {"this_property": ["Our DFT code, r²SCAN single point with density of states (40 atoms, 3×3×3 k-mesh, 7×7×7 k-mesh for the density of states): 53 s on 16 vCPUs (AMD EPYC)."]}}